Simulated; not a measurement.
{"material": "amorphous In₅₈Sn₂₇Ga₁₅ oxide", "family": "amorphous oxide semiconductors", "design": {"base": "In", "second": "Sn", "second_percent": 27, "third": "Ga", "third_percent": 15, "fourth": null, "fourth_percent": 0}, "nominal_atomic_percent": {"Ga": 5.69, "In": 22.01, "O": 62.05, "Sn": 10.25}, "method": "One cell of this glass, which learned potentials quenched from the melt and DFT then relaxed. One cell's values scatter about the glass's. Springs kept the hot anions from pairing. So fast a quench leaves more disorder than a real glass has, and the composition may really crystallise or unmix. VASP then calculated the cells in r²SCAN+rVV10 at one k-point, without spin. A cell counts as relaxed if no force is over 0.15 eV/Å. A learned potential proposes how the ions follow a strain or a field, and directions in which it slides are pinned. That can leave one cell's modulus a fifth too high. The moduli are Voigt's averages, an upper bound. Neighbours are counted within 1.32 times the cation's usual distance to its three nearest anions, and their means are over the cations. The mean bond length averages each kind of bond's median. The formation energy is from the elements' crystals and molecules, whose runs had their own cutoff and k-meshes, with no correction. The electrons' responses are plain r²SCAN's. ε∞ is from our DFT code, by perturbation theory on a 3×3×3 mesh, with the cells as VASP had relaxed them. The ions' part of κ is VASP's, with Born charges from a finite field at one k-point. The spectrum is VASP's, of independent electrons on a 3×3×3 mesh, with the empty bands raised by HSE06's shift. Tauc's line is fitted where α is 30,000 to 200,000 per cm, and no gap is given where it ends well below the cells' lowest transitions. The index is at 633 nm, from our DFT code's ε∞, with that spectrum's dispersion.", "check_against_measurements": {"summary": "Against measurements on dense films and bulk glasses of oxides and oxynitrides, this method's mean error, and its root-mean-square error in a change, were: density 1% low and 5% (45 cases); Young's modulus 18% low and 21% (29 cases); index 1% high and 3% (34 cases); dielectric constant κ 3% low and 37% (76 cases); Tauc gap 13% low and 23% (31 cases, and 1 with no value). Over amorphous materials of all sorts, they were 1% high and 2% for 50 bond lengths, and 1% high and 13% for 53 coordination numbers. No formation energy or thermal conductivity was compared. Those cases had ε∞ from VASP's finite field at one k-point, so the index and κ with our DFT code's ε∞ haven't been compared with measurements.", "properties": {"density": {"bar": "met", "least_change_taken_as_resolved": "12%"}, "Young's modulus": {"bar": "missed, with an error in a change of 21% (23% among films), against a bar of 11% and 64% for predicting no change", "least_change_taken_as_resolved": "26%"}, "refractive index": {"bar": "missed, with an error in a change of 4.1% among films, against a bar of 3.5% and 19% for predicting no change", "least_change_taken_as_resolved": "7%"}, "dielectric constant κ": {"bar": "missed, with an error in a change of 37% (45% among films), against a bar of 15% and 90% for predicting no change", "least_change_taken_as_resolved": "57%"}, "mean bond length": {"bar": "missed, with an error in a change of 2.7% among films, against a bar of 2% and 22% for predicting no change", "least_change_taken_as_resolved": "4%"}, "mean coordination number": {"bar": "missed, with an error in a change of 13% (15% among films), against a bar of 10% and 69% for predicting no change", "least_change_taken_as_resolved": "17%"}}}, "atoms_in_the_cell": {"Ga": 6, "In": 22, "O": 62, "Sn": 10}, "density_g_per_cm3": 6.656, "youngs_modulus_gpa": 116.609, "mean_coordination": 5.711, "mean_bond_length_angstrom": 2.105, "formation_energy_ev_per_atom": -1.818, "static_dielectric_constant": 15.836, "refractive_index": 2.144, "bulk_modulus_gpa": 123.887, "shear_modulus_gpa": 43.41, "electronic_dielectric_constant": 4.355, "hse06_gap_between_levels_at_gamma_ev": 2.457, "failures": [], "structure_from_the_learned_potential": {"cubic_cell_side_angstrom": 10.869, "positions_angstrom": {"Ga": [[3.244, 3.25, 2.013], [9.46, 7.756, 6.647], [7.015, 9.995, 5.238], [9.916, 1.269, 3.223], [0.47, 9.897, 4.447], [7.009, 8.562, 10.604]], "In": [[9.153, 5.838, 2.733], [4.107, 4.945, 5.154], [0.784, 5.033, 7.601], [0.826, 3.885, 4.419], [8.78, 10.008, 8.305], [5.512, 0.309, 2.455], [6.079, 3.453, 0.035], [6.445, 5.917, 8.652], [8.174, 0.702, 0.481], [2.852, 5.573, 10.414], [3.608, 7.565, 7.36], [3.909, 8.823, 0.2], [2.12, 10.72, 1.875], [6.666, 6.878, 5.066], [8.741, 2.913, 8.853], [7.095, 3.471, 3.1], [3.692, 8.877, 4.31], [1.018, 8.185, 9.194], [3.182, 1.544, 4.472], [8.805, 4.791, 6.236], [1.149, 7.286, 1.711], [9.471, 5.949, 10.271]], "O": [[2.612, 1.688, 6.459], [9.904, 4.686, 1.064], [7.239, 1.601, 9.734], [6.669, 1.961, 1.622], [1.808, 9.075, 0.564], [1.547, 7.046, 7.418], [5.045, 5.377, 10.321], [2.231, 1.47, 8.932], [5.682, 7.831, 0.793], [3.549, 1.45, 2.276], [5.115, 0.749, 4.623], [7.738, 3.075, 6.887], [1.924, 4.923, 5.838], [9.774, 4.86, 8.424], [8.358, 9.242, 6.355], [5.203, 6.327, 7.005], [7.818, 6.533, 6.833], [6.849, 9.712, 9.133], [9.683, 10.646, 10.116], [7.739, 7.045, 9.898], [3.945, 10.053, 9.142], [1.087, 10.128, 8.425], [10.553, 2.683, 9.9], [7.331, 0.682, 6.205], [7.948, 9.571, 0.926], [2.076, 10.719, 4.009], [7.406, 10.318, 3.431], [9.833, 7.519, 1.6], [8.073, 4.976, 4.303], [0.532, 2.471, 2.973], [3.2, 7.515, 9.458], [0.437, 5.779, 3.485], [8.323, 7.563, 3.869], [2.001, 3.953, 0.873], [5.252, 6.152, 3.691], [3.178, 9.383, 6.366], [10.404, 3.37, 6.036], [7.184, 5.147, 1.701], [0.726, 6.52, 10.481], [5.691, 8.736, 5.147], [3.23, 7.002, 5.201], [7.493, 4.358, 9.642], [4.71, 3.65, 6.885], [4.626, 2.356, 9.858], [10.354, 6.187, 6.059], [1.101, 1.133, 0.617], [9.865, 8.149, 8.438], [4.895, 1.069, 7.571], [9.636, 1.128, 7.866], [3.254, 6.616, 1.365], [2.42, 4.413, 8.732], [1.543, 8.271, 3.555], [4.005, 9.608, 2.405], [9.417, 1.879, 1.534], [5.41, 10.55, 0.416], [0.066, 8.607, 5.646], [10.342, 10.238, 2.81], [2.924, 3.584, 3.855], [4.848, 4.027, 1.724], [8.534, 2.188, 4.11], [10.491, 0.637, 4.984], [5.671, 3.442, 4.589]], "Sn": [[8.769, 8.996, 2.607], [0.185, 3.011, 0.981], [3.502, 2.828, 8.214], [5.288, 6.03, 1.635], [5.511, 0.455, 9.446], [2.843, 10.848, 7.62], [0.43, 0.816, 9.588], [1.182, 6.939, 5.159], [9.16, 1.695, 5.991], [5.911, 2.127, 6.079]]}}, "structure_relaxed_by_dft": {"cubic_cell_side_angstrom": 10.853, "positions_angstrom": {"Ga": [[3.238, 3.241, 2.009], [9.448, 7.735, 6.669], [7.014, 9.984, 5.221], [9.893, 1.278, 3.209], [0.475, 9.875, 4.442], [6.971, 8.547, 10.583]], "In": [[9.129, 5.822, 2.714], [4.106, 4.944, 5.186], [0.783, 5.04, 7.613], [0.836, 3.882, 4.417], [8.765, 9.993, 8.312], [5.5, 0.303, 2.446], [6.071, 3.444, 0.035], [6.412, 5.885, 8.612], [8.151, 0.699, 0.49], [2.854, 5.569, 10.396], [3.594, 7.548, 7.348], [3.893, 8.801, 0.223], [2.069, 10.702, 1.876], [6.669, 6.866, 5.044], [8.727, 2.921, 8.843], [7.062, 3.462, 3.103], [3.688, 8.891, 4.306], [1.032, 8.195, 9.213], [3.205, 1.547, 4.467], [8.791, 4.781, 6.227], [1.142, 7.251, 1.703], [9.461, 5.994, 10.238]], "O": [[2.624, 1.702, 6.45], [9.898, 4.703, 1.044], [7.238, 1.583, 9.701], [6.649, 1.953, 1.62], [1.773, 9.054, 0.544], [1.539, 7.045, 7.431], [5.028, 5.357, 10.293], [2.218, 1.482, 8.918], [5.673, 7.816, 0.831], [3.538, 1.435, 2.266], [5.131, 0.715, 4.618], [7.722, 3.07, 6.88], [1.929, 4.92, 5.848], [9.746, 4.868, 8.409], [8.342, 9.222, 6.366], [5.175, 6.292, 6.949], [7.796, 6.521, 6.831], [6.822, 9.688, 9.092], [9.674, 10.633, 10.117], [7.692, 7.026, 9.865], [3.914, 10.053, 9.157], [1.077, 10.119, 8.394], [10.543, 2.701, 9.87], [7.339, 0.677, 6.211], [7.957, 9.54, 0.905], [2.09, 10.707, 4.021], [7.435, 10.315, 3.412], [9.823, 7.502, 1.564], [8.043, 4.975, 4.301], [0.536, 2.471, 2.965], [3.225, 7.506, 9.449], [0.436, 5.768, 3.47], [8.33, 7.558, 3.849], [1.999, 3.956, 0.864], [5.246, 6.122, 3.693], [3.189, 9.375, 6.362], [10.397, 3.355, 6.029], [7.18, 5.143, 1.694], [0.743, 6.492, 10.456], [5.688, 8.721, 5.114], [3.209, 7.011, 5.172], [7.453, 4.343, 9.608], [4.741, 3.649, 6.923], [4.619, 2.334, 9.856], [10.338, 6.174, 6.045], [1.092, 1.139, 0.603], [9.852, 8.119, 8.474], [4.901, 1.042, 7.557], [9.642, 1.122, 7.861], [3.247, 6.612, 1.373], [2.418, 4.405, 8.723], [1.497, 8.277, 3.534], [3.976, 9.591, 2.382], [9.383, 1.915, 1.523], [5.446, 10.507, 0.417], [0.068, 8.6, 5.664], [10.359, 10.242, 2.768], [2.927, 3.587, 3.856], [4.853, 4.016, 1.734], [8.514, 2.198, 4.112], [10.456, 0.617, 4.969], [5.639, 3.41, 4.597]], "Sn": [[8.788, 8.985, 2.581], [0.182, 3.022, 0.969], [3.503, 2.828, 8.22], [5.278, 6.015, 1.645], [5.506, 0.446, 9.434], [2.841, 10.84, 7.613], [0.418, 0.829, 9.556], [1.171, 6.934, 5.145], [9.156, 1.69, 5.989], [5.918, 2.115, 6.092]]}}, "run_times": ["r²SCAN response to a field in our DFT code, 4 runs (100 to 103 atoms): 29 to 32 s each on one H100."]}